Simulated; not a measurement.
{"formula": "Sc6Mg5Sn", "space_group": "Cmmm", "property": "Mössbauer parameters", "of": {"nucleus": "119Sn"}, "method": {"name": "r²SCAN", "program": "dft", "known_error": "In our tests its isomer shifts missed 27 measured ones by 0.12 mm/s on average, and its splittings were typically a quarter off, and too large for tin(II)."}, "notes": ["The parameters are for atoms at rest. Velocities are for the γ ray of 23.87 keV. The splitting has the sign of eQVzz, for the excited level's tabulated quadrupole moment Q of −132 mb (Stone, IAEA, INDC(NDS)-0833, 2021).", "The hyperfine field rests on the calculated magnetic order, leaves out its orbital and dipolar parts, and isn't given as a value. At Sb in Pd₂MnSb it was 15% too large (Phys. Rev. C 13, OSTI 7362589).", "The isomer shift is against CaSnO₃ or SnO₂, from the density at the nucleus by a straight line that is fitted to the measured shifts of 27 sites. How well it ranks similar crystals hasn't been tested.", "Spin–orbit coupling is left out, which can move the gradients at and beside Sn. In our tests it moved some heavy elements' by next to nothing, and Bi's in Bi₂Se₃ by over half.", "The gradients are those of the magnetic state, whose order, uneven filling of the orbitals or slight distortion can give a site a gradient or an asymmetry that the structure's symmetry forbids."], "caution": "The crystal's structure or ground state is in some doubt; see the notes after the results.", "values": {"sites": {"Sn": {"isomer_shift_mm_per_s": 1.76, "quadrupole_splitting_mm_per_s": -0.11, "Vzz_1e21_V_per_m2": 1.32, "asymmetry": 0.26, "Vzz_axis": "at 50° to its shortest bond (to Sc)", "contact_hyperfine_field_T": null}}}, "structure": {"cell": {"a": 5.077, "b": 15.25, "c": 7.081}, "sites": [["Sc", "4k", 0, 0, 0.2512], ["Sc", "8n", 0, 0.3335, 0.2487], ["Mg", "2b", 0.5, 0, 0], ["Mg", "4i", 0, 0.166, 0], ["Mg", "4j", 0, 0.1716, 0.5], ["Sn", "2c", 0.5, 0, 0.5]], "relaxed_in": "r²SCAN", "starting_structure": "a calculated one from the Alexandria database"}, "ground_state": {"method": "r²SCAN", "program": "dft", "energy_above_hull_meV_per_atom": 15, "magnetic_order": "antiferromagnetic"}, "notes_on_the_results": {"notes": ["At Sn the calculation gives a contact hyperfine field of zero.", "By Löwdin's projections, Sn's valence shell holds 1.51 s and 3.74 p electrons, of which the p orbital along the axis of Vzz holds 1.24 electrons, and the two across it 1.25 each on average. These counts move charge from anions to cations, so they compare only between sites with like neighbours, and to about 0.03 electron. In our tests an imbalance of under 0.2 electron followed the gradient poorly. In a few test crystals an s electron was worth about +3.6 mm/s of shift, and a p electron −0.4.", "The remaining notes are on the crystal's structure and ground state.", "DFT often gives a metal weak moments that the real one lacks, so this one's may not be real.", "In its magnetic order, a distortion strains the crystal by up to 1.4% and shifts atoms by up to 0.02 Å, which is averaged out in the structure that is given."]}, "run_times": {"this_property": ["r²SCAN single point with electric field gradients, 2 runs (24 atoms, spin-polarised): 90 s (180 k-points) and 3.6 min (384 k-points) on 16 vCPUs (AMD EPYC).", "r²SCAN single point (24 atoms, 192 k-points, spin-polarised): 2.4 min on 16 vCPUs (AMD EPYC).", "Together these used 2.0 vCPU-hours."]}}